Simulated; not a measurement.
{"formula": "K2CoBr4", "space_group": "P2_1/m", "property": "refractive index and optical absorption", "method": {"name": "r²SCAN+U+rVV10 by independent particles, moved to HSE06's gap, without excitons, local fields, phonons or spin–orbit coupling", "program": "dft", "known_error": "We have no test on magnets, and in our tests on 54 other crystals with direct gaps over 1.2 eV, it missed the refractive index measured below the gap by 3% on average."}, "notes": ["In a magnet one shift for all transitions is crude, and those within an ion's own shell, which colour many such crystals, are missing.", "The onsets share the error of HSE06's gap. In our tests on 44 magnetic insulators of 3d metals, HSE06 missed the measured gap, mostly an edge of absorption, by 0.7 eV on average, and was usually too wide.", "The remaining notes are on the crystal's structure and ground state.", "In our tests on five chlorides and bromides, the gap in r²SCAN with a U was up to 1.5 eV too narrow.", "r²SCAN+U+rVV10 can choose the wrong magnetic order, or give one to a crystal that really has none."], "values": {"refractive_index_at_long_wavelengths": 1.71, "electronic_permittivity": 2.92, "refractive_index_at_589_nm": 1.74, "birefringence_at_long_wavelengths": 0.008, "birefringence_at_589_nm": 0.007, "abbe_number": 31, "onset_of_direct_absorption_at_1_per_μm_eV": 4.33, "onset_above_band_gap_eV": 0.09, "onset_of_direct_absorption_at_10_per_μm_eV": 4.49, "direct_absorption_at_589_nm_per_μm": 0, "efficiency_of_an_ideal_solar_cell_0.5_μm_thick_by_direct_absorption_percent": 0.0}, "structure": {"cell": {"a": 7.205, "b": 7.317, "c": 8.978, "beta": 108.64}, "sites": [["K", "2e", 0.2162, 0.25, 0.0507], ["K", "2e", 0.272, 0.25, 0.5712], ["Co", "2e", 0.7806, 0.25, 0.2033], ["Br", "2e", 0.5819, 0.25, 0.374], ["Br", "2e", 0.6003, 0.25, 0.9255], ["Br", "4f", -0.0044, 0.4955, 0.7363]], "relaxed_in": "r²SCAN+U+rVV10 (U = 2.3 eV on Co)", "starting_structure": "a calculated one from the Alexandria database"}, "ground_state": {"method": "r²SCAN+U+rVV10", "program": "dft", "energy_above_hull_meV_per_atom": 0, "magnetic_order": "antiferromagnetic"}, "notes_on_the_results": {"notes": ["Every transition is moved up by 0.97 eV, which makes the least direct gap 4.31 eV, as in HSE06. The band gap in HSE06 is 4.24 eV, and without phonons nothing is absorbed between the two.", "The transition across r²SCAN+U+rVV10's least direct gap is weak: its Kane energy 2|p|²/m is 0.01 eV, as a mean over polarisations. That is summed over the 2 transitions within about 0.03 eV of the lowest. The first transition at that point whose mean Kane energy is 1 eV or more lies 2.01 eV higher.", "The polarisations' onsets lie close together: their spread, from where one reaches 1 per μm to where all do, is 0.07 eV.", "Up to 11 eV, the mean ε₂, smoothed by 0.1 eV, has peaks of 1.1 at 5.0 eV, 1.0 at 6.4 eV, 2.5 at 7.5 eV and 4.5 at 9.7 eV."]}, "run_times": {"this_property": ["HSE06 single point with band energies (28 atoms, 9 k-points, bands at 9 k-points, spin-polarised): 2.2 min on 32 vCPUs (Intel Xeon).", "r²SCAN+U+rVV10 single point with independent-particle optics (28 atoms, 45 k-points, 301 bands, k·p interpolation between the k-points, spin-polarised): 4.7 min on 16 vCPUs (Intel Xeon).", "r²SCAN+U+rVV10 single point with independent-particle optics (28 atoms, 45 k-points, 1 k-point for the optics, 84 empty bands, spin-polarised): 2.8 min on 16 vCPUs (Intel Xeon).", "Together these used 3.1 vCPU-hours."]}}